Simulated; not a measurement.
{"formula": "HfNbMn4", "space_group": "F-43m", "property": "altermagnetism and spin splitting", "method": {"name": "r²SCAN", "program": "dft", "known_error": "Its classing of a given order agreed with a second analysis for all 137 antiferromagnets in our tests, so it is as sure as the calculated order and structure."}, "notes": ["The values leave out spin–orbit coupling.", "The remaining notes are on the crystal's structure and ground state.", "r²SCAN can give a metal moments that are too large, or that the real one lacks, and can choose the wrong order.", "r²SCAN's large moments on Mn made several metals' volumes over 5% too large in our tests."], "caution": "The crystal's structure or ground state is in some doubt; see the notes after the results.", "values": {"is_altermagnet": false, "largest_spin_moment_within_a_sphere_μB": 3.13, "best_other_order_less_best_altermagnet_meV_per_magnetic_atom": -15}, "structure": {"cell": {"a": 7.192}, "sites": [["Hf", "4a", 0, 0, 0], ["Nb", "4c", 0.25, 0.25, 0.25], ["Mn", "16e", 0.6252, 0.6252, 0.6252]], "relaxed_in": "r²SCAN", "starting_structure": "a calculated one from the Alexandria database"}, "ground_state": {"method": "r²SCAN", "program": "dft", "energy_above_hull_meV_per_atom": 38, "magnetic_order": "antiferromagnetic"}, "notes_on_the_results": {"notes": ["In the calculated order, spins are opposed in 7/12 of the Mn–Mn pairs at 2.54 Å. The real crystal's pattern can be another.", "It isn't an altermagnet, since a translation takes one spin's atoms to the other's, which makes the two spins' bands the same at every k-point. Of the orders that were searched, the best altermagnet lies 15 meV per Mn higher. That compares the best order of each sort on the structure and k-points of the search's rougher runs, and so leaves out what each gains by relaxing.", "The remaining notes are on the crystal's structure and ground state.", "In its magnetic order, a distortion strains the crystal by up to 2.0% and shifts atoms by up to 0.09 Å, which is averaged out in the structure that is given."]}}